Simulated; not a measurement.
{"formula": "V2O5", "space_group": "P-1", "property": "large polarons", "method": {"name": "r²SCAN, by Fröhlich's model and Feynman's solution of it, from the band masses, the Born charges and the vibrations at Γ", "program": "dft", "known_error": "In our tests on six simple semiconductors and halides, the electrons' coupling lay within 20% of the value that follows from measurements in five (listed by Devreese, arXiv:cond-mat/0004497) and was half of it in CuCl (whose measured phonon we took from memory), and holes, edges of d or f bands and compounds of Pb, Bi or Po weren't tested."}, "notes": ["Masses are in electron masses, at the polar phonons' energy from each band edge, and α is the Fröhlich coupling. The model leaves out short-range forces, which can trap a carrier whatever its α.", "Here k is in the reciprocal vectors of the cell that is given.", "The remaining notes are on the crystal's structure and ground state.", "A crystal with this formula and space group has been made, but this one began from another, predicted structure, and needn't have the same arrangement of atoms.", "In our tests on thirteen oxides of pentavalent V, the gap in r²SCAN was from 13% narrower than the measured one to 30% wider, and more often wider."], "caution": "The crystal's structure or ground state is in some doubt; see the notes after the results.", "structure": {"cell": {"a": 5.143, "b": 5.467, "c": 6.927, "alpha": 101.28, "beta": 93.96, "gamma": 89.91}, "sites": [["V", "2i", -0.0011, 0.4672, 0.3023], ["V", "2i", 0.2831, 0.1378, 0.0237], ["O", "2i", 0.0463, 0.8349, 0.8626], ["O", "2i", 0.1124, 0.3063, 0.7997], ["O", "2i", 0.2173, 0.5778, 0.522], ["O", "2i", 0.3458, 0.413, 0.1658], ["O", "2i", 0.4568, 0.9364, 0.1495]], "relaxed_in": "r²SCAN", "starting_structure": "a calculated one from the Open Quantum Materials Database"}, "values": {"electron_frohlich_coupling": 4.48, "electron_polaron_binding_meV": 304, "electron_polaron_mass_m_e": 9.9, "hole_frohlich_coupling": 5.97, "hole_polaron_binding_meV": null, "hole_polaron_mass_m_e": null, "mean_longitudinal_polar_phonon_meV": 65}, "ground_state": {"method": "r²SCAN", "program": "dft", "energy_above_hull_meV_per_atom": 100, "magnetic_order": "none"}, "notes_on_the_results": {"notes": ["ε∞ is 4.77 and ε₀ is 45.3, and 1/ε∞ − 1/ε₀, as a mean over directions, is 0.177. The longitudinal polar modes that screen most lie between 25 and 122 meV. One mean stands for them only roughly.", "Electrons, at a point near k = (−0.34, 0.38, 0.04): the conductivity mass is 2.9, and α uses ⟨√m⟩² = 2.7. Summed over the polar modes, α is 4.48, and with a mean phonon of 64 meV the length √(ħ/2mω) is 4.7 Å. The polaron is bound by 304 meV, and its mass is 9.9. By direction and band, the masses run from about 1.6 to 6.7 or more, so one mass stands for them only roughly. So heavy a carrier, with so short a length, may really be a small polaron, which this model doesn't describe. The band is no ellipsoid, and by a rough estimate its warping could change the polaron's mass by a tenth to a fifth.", "Holes, at the zone-boundary point k = (0.5, 0, 0): the conductivity mass is 4.1, and α uses ⟨√m⟩² = 4.9. Summed over the polar modes, α is 5.97, and with a mean phonon of 65 meV the length √(ħ/2mω) is 3.5 Å. The polaron is bound by 434 meV, and its mass is 48. With the band's anisotropy, the coupling adds to the polaron's mass, to first order, as α = 7.86 would in a round band. By direction and band, the masses run from about 1.8 to 28 or more, so one mass stands for them only roughly. The polaron's binding and mass count as no value, since so strongly coupled a carrier may well trap itself and hop, which a large polaron's model doesn't describe. Many carriers would lie further from the edge than the band was followed, so the conductivity mass and the polaron's mass are rough. Another valley at a point near k = (0.39, 0.41, −0.02), 0.13 eV further from the gap, is left out.", "Each band within 0.12 eV of an edge is calculated out to 0.4 Å⁻¹ from it, and interpolated smoothly between the calculated directions. The conductivity mass is from the carriers' mean squared speed in those bands, by Boltzmann's weights. Their kT is set to two fifths of the phonons' energy, so that a parabolic band's current would be carried at that energy.", "For the coupling and the range of masses, a band is taken as a parabola in each direction, which understates α and the polaron's mass where it flattens further out. Where it doesn't reach the phonons' energy, the parabola is fitted where it comes nearest to that, and is rough. In the coupling, a split-off band counts by its Boltzmann factor at 300 K, or is left out if it's over 0.04 eV away and flat in some direction. A polaron's mass is the conductivity mass times the factor that Feynman's whole solution gives for the ellipsoid that best fits its band.", "The remaining notes are on the crystal's structure and ground state.", "The crystal lies 100 meV per atom above another structure of this formula, one from our own calculations in space group P4/n.", "Another structure of this formula, a measured one (COD 2020756) in space group Pmmn, lies 88 meV per atom below the crystal."]}, "run_times": {"this_property": ["r²SCAN DFPT Γ-point phonons, permittivity and Born charges with their ground state (14 atoms, 80 k-points, further k-points of its own for the field's response): 50 s on 16 vCPUs (Intel Xeon).", "r²SCAN DFPT Γ-point phonons with their ground state (14 atoms, 300 k-points): 1.9 min on 16 vCPUs (Intel Xeon).", "r²SCAN single point with band energies, 2 runs (14 atoms, 54 k-points): 16 s (bands at 393 k-points) and 20 s (bands at 189 k-points) on 16 vCPUs (Intel Xeon).", "r²SCAN single point with band energies, 4 runs (14 atoms, 54 k-points): from 15 s (bands at 1 k-point) to 23 s (bands at 30 k-points) on 4 vCPUs (Intel Xeon), summing to 77 s.", "r²SCAN single point with band energies, 6 runs (14 atoms, 54 k-points, bands at 15 k-points): 6 to 19 s each on 4 vCPUs (Intel Xeon), summing to 74 s.", "Together these used 63 vCPU-minutes."]}}